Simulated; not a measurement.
{"formula": "LiSr2PaS5", "space_group": "Cmc2_1", "property": "spin–orbit splittings at the band edges", "method": {"name": "r²SCAN with spin–orbit coupling", "program": "dft", "known_error": "In our tests on 11 semiconductors with no atom heavier than tellurium, r²SCAN's split-off energies were typically 5% under the measured ones (in Carrier and Wei, arXiv:cond-mat/0403409), while its gaps are usually too narrow, and its spin splittings have had only one test against measurement (Sakano et al., arXiv:1205.3005)."}, "notes": ["The bands, and so the gap, were made self-consistent with spin–orbit coupling, with no atom moved.", "Coordinates of k are in the reciprocal axes of the conventional cell.", "The remaining notes are on the crystal's structure and ground state.", "Few compounds of Pa have been made, so a missing competing phase is likelier than usual.", "The gap in r²SCAN+rVV10 is typically 20 to 30% too narrow, by our tests.", "With spin–orbit coupling a gap in r²SCAN+rVV10 is usually too narrow, so it needn't be nearer the real one than the gap without."], "caution": "Some of these results are doubtful; see the notes after them.", "values": {"r²SCAN_gap_without_the_coupling_eV": 1.54, "r²SCAN_gap_with_the_coupling_eV": 1.33, "valence_top_at": "Γ", "conduction_bottom_at": "near k = (0.5, 0, 0.33)", "valence_spin_splitting_meV": 0, "valence_spin_splitting_coefficient_α_eV_Å": 0.06, "conduction_spin_splitting_meV": 3}, "structure": {"cell": {"a": 4.095, "b": 16.976, "c": 12.446}, "sites": [["Li", "4a", 0, 0.0484, 0], ["Sr", "4a", 0, 0.3816, 0.1387], ["Sr", "4a", 0, 0.4044, 0.7714], ["Pa", "4a", 0, 0.289, 0.4322], ["S", "4a", 0, -0.0006, 0.1741], ["S", "4a", 0, 0.1365, 0.4484], ["S", "4a", 0, 0.1994, 0.071], ["S", "4a", 0, 0.2208, 0.7891], ["S", "4a", 0, 0.4356, 0.4001]], "relaxed_in": "r²SCAN+rVV10", "starting_structure": "a calculated one from the Alexandria database"}, "ground_state": {"method": "r²SCAN+rVV10", "program": "dft", "energy_above_hull_meV_per_atom": 21, "magnetic_order": "none"}, "notes_on_the_results": {"notes": ["r²SCAN's gap with the coupling, 1.33 eV, is well under HSE06's with spin–orbit coupling, 2.29, which can make the spin splittings many times too large.", "Without the coupling, neither edge is a threefold level that lies clear of the other bands, so no split-off energy is given.", "Spins at the valence edge: the band's two branches lie within 1 meV of each other. Near Γ they part by 2αk, with a linear coefficient α of 0.06 eV Å along [0 1 0] and next to nothing across it. The spins keep mostly to one axis, along [1 0 0]. Their component along it makes up 99% of their squared length, with each direction of k weighted by its splitting squared. Rashba's pattern makes up 43% of the spins' squared length, with the same weights.", "Spins at the conduction edge: the band's two branches lie 3.2 meV apart. The edge is a valley away from the k-points at which time reversal makes them meet, so it has no linear coefficient."]}, "run_times": {"this_property": ["r²SCAN single point, 2 runs (18 atoms): 28 s (24 k-points) and 66 s (120 k-points) on 4 vCPUs (Intel Xeon).", "r²SCAN single point with band energies, 2 runs (18 atoms, 24 k-points): 17 s (bands at 30 k-points) and 25 s (bands at 49 k-points) on 16 vCPUs (Intel Xeon).", "r²SCAN single point with band energies (18 atoms, 24 k-points, bands at 17 k-points): 34 s on 4 vCPUs (Intel Xeon).", "r²SCAN+SOC single point with band energies (18 atoms, 24 k-points, with a search for the band edges over many further k-points): 2.0 min on 16 vCPUs (Intel Xeon).", "Together these used 52 vCPU-minutes."]}}